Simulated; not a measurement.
{"formula": "Fe2Am2O3Se2", "space_group": "I4/mmm", "property": "band gap", "method": {"name": "HSE06, without phonons or spin–orbit coupling", "program": "our DFT code", "known_error": "We have no test on such magnets, and in our tests on four magnetic dioxides of actinides HSE06 missed the measured gap by 0.3 eV on average."}, "notes": ["The least direct gap is taken within one spin.", "With americium this gap may depend on the code: in our one test, of its diiodide, VASP's was 0.4 eV narrower than our DFT code's.", "HSE06 can hold up moments and open a false gap in a compound that is really a metal, as many with one d electron or a mixed valence are.", "HSE06 with spin–orbit coupling isn't set up here for magnets.", "Spin–orbit coupling, which is left out, splits a partly filled f shell, and may change this gap markedly.", "Coordinates of k are in the reciprocal axes of the conventional cell.", "The remaining notes are on the crystal's structure and ground state.", "Nearly all the compounds of Am from which the hull is built are copies of like elements' compounds, so a missing competing phase is likelier than usual.", "A partly filled 5f shell has several states in r²SCAN, and a calculation can end in one that is up to 0.1 eV per atom above the lowest, with another gap and another ranking of the magnetic orders. In our tests against measurement, r²SCAN bound trivalent americium too weakly, by about 0.8 eV for each Am atom, and tetravalent by 0.4. So it can make americium divalent where it really isn't.", "The ground state's moments on americium are the spins alone, without the orbital moments that spin–orbit coupling brings. In trivalent americium, the usual kind, the orbital moment cancels the spin, so americium may really have no moment.", "r²SCAN puts the filled 5f levels of americium too high and the empty ones too low, which can close a gap, and then makes its magnetic order unreliable.", "Without a U, r²SCAN can turn an insulating oxide or halide with moments into a metal.", "r²SCAN can give a metal moments that are too large, or that the real one lacks, and can choose the wrong order.", "r²SCAN puts the magnetic metals Cr, Fe and Co too low in energy beside many of their compounds, so this crystal's energy above the hull may be too high."], "caution": "The crystal's structure or ground state is in some doubt; see the notes after the results.", "values": {"band_gap_eV": 1.58, "gap_type": "between opposite spins", "valence_top_at": "zone-boundary point k = (0, 0, 1)", "conduction_bottom_at": "Γ", "least_direct_gap_eV": 1.65, "least_direct_gap_at": "Γ", "band_gap_with_spin_orbit_eV": null}, "structure": {"cell": {"a": 3.982, "c": 18.776}, "sites": [["Fe", "4c", 0, 0.5, 0], ["Am", "4e", 0, 0, 0.186], ["O", "2a", 0, 0, 0], ["O", "4d", 0, 0.5, 0.25], ["Se", "4e", 0, 0, 0.4026]], "relaxed_in": "r²SCAN", "starting_structure": "a guess, made by putting other elements into another crystal's structure, with its cell estimated from like compounds, by learned potentials and a fit to DFT's volumes"}, "ground_state": {"method": "r²SCAN", "program": "our DFT code", "energy_above_hull_meV_per_atom": 61, "band_gap_eV": 0.0, "band_gap_with_spin_orbit_eV": 0.0, "magnetic_order": "ferrimagnetic"}, "notes_on_the_results": {"notes": ["The valence top is in the minority spin, and the conduction bottom in the other.", "The structure was relaxed as a metal's, since r²SCAN leaves it no gap.", "The remaining notes are on the crystal's structure and ground state.", "Spin–orbit coupling takes the ground state's density of states at the Fermi level from 0.56 to 0.82 per eV per atom. So large a change may come from a sharp peak, and is then unreliable."]}, "run_times": {"this_property": ["Our DFT code, HSE06 single point with band energies, 3 runs (9 atoms, 147 k-points, spin-polarised): from 90 s (bands at 1 k-point) to 17 min (bands at 14 k-points) on 16 vCPUs, summing to 27 min.", "Our DFT code, PBEsol+U single point, 2 runs (9 atoms, 25 k-points, spin-polarised): 7 to 9 s each on 4 vCPUs (Intel Xeon).", "Our DFT code, PBEsol+U search for the lowest filling of the orbitals (9 atoms, 25 k-points, spin-polarised, light settings): 63 s on 4 vCPUs (Intel Xeon).", "Together these used 7.2 vCPU-hours."]}}